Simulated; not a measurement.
{"formula": "SrNpO2(SeO3)2", "space_group": "P-1", "property": "relaxed structure and formation energy", "method": {"name": "r²SCAN", "program": "dft", "known_error": "On compounds of Pa to Cm in our tests, with or without rVV10, it missed over 50 measured formation enthalpies by 0.07 to 0.08 eV per atom and 147 volumes by 2.2% on average."}, "notes": ["A learned potential took the relaxation's first steps, and DFT finished it. No distortion of lower symmetry was looked for, except any that an order of spins or orbitals brings, so the crystal may be unstable against one.", "The values with spin–orbit coupling rest on a further run, with no atom moved and the spins started along c. All the others leave it out. With Pa to Cm we haven't tested the coupling's effect on the formation energy against measurement, and it can differ much between functionals and between programs.", "The hull is built from a list of measured and predicted phases of these elements, in the same method. Most of those were relaxed by a learned potential and then loosely by DFT, which in a few left the potential's cell as it was.", "In our tests the cohesive energies of Th to Cm missed by up to 1 eV per atom.", "A label such as Se1 counts that element's sites, in the structure's order.", "Our list of phases has no other structure of this formula, so none was compared.", "A partly filled 5f shell has several states in r²SCAN, and a calculation can end in one that is up to 0.1 eV per atom above the lowest, with another gap and another ranking of the magnetic orders.", "The moments on neptunium are the spins alone, without the orbital moment, which opposes the spin and is usually as large or larger. The real moments on neptunium, and their order, may be quite different, or they may vanish.", "Neptunium has no stable isotope, so this crystal is radioactive.", "With spin–orbit coupling a gap in r²SCAN is usually too narrow, so it needn't be nearer the real one than the gap without.", "r²SCAN can choose the wrong magnetic order, or give one to a crystal that really has none."], "caution": "Some of these results are doubtful; see the notes after them.", "structure": {"cell": {"a": 5.7, "b": 6.807, "c": 11.271, "alpha": 104.16, "beta": 93.84, "gamma": 109.89}, "sites": [["Sr", "2i", 0.1646, 0.2516, 0.4378], ["Np", "2i", 0.3315, 0.7309, 0.8361], ["Se", "2i", 0.196, 0.1861, 0.8767], ["Se", "2i", 0.2308, 0.6964, 0.3411], ["O", "2i", 0.0577, 0.5172, 0.6574], ["O", "2i", 0.0651, 0.656, 0.9094], ["O", "2i", 0.1774, 0.8968, 0.4409], ["O", "2i", 0.1847, 0.9795, 0.7526], ["O", "2i", 0.3821, 0.4125, 0.8416], ["O", "2i", 0.4041, 0.1963, 0.2422], ["O", "2i", 0.4223, 0.6277, 0.4275], ["O", "2i", 0.4033, 0.1351, 0.9717]], "relaxed_in": "r²SCAN", "before_relaxation": {"source": "a guess, made by putting other elements into another crystal's structure, and relaxing or resizing it with learned potentials", "space_group": "P-1", "cell": {"a": 5.778, "b": 6.836, "c": 11.4, "alpha": 104.66, "beta": 94.19, "gamma": 109.41}, "sites": [["Sr", "2i", 0.1704, 0.2471, 0.4338], ["Np", "2i", 0.3275, 0.727, 0.836], ["Se", "2i", 0.2029, 0.1868, 0.8797], ["Se", "2i", 0.2233, 0.6904, 0.344], ["O", "2i", 0.0559, 0.5219, 0.6567], ["O", "2i", 0.0622, 0.6598, 0.9087], ["O", "2i", 0.1641, 0.8907, 0.4414], ["O", "2i", 0.1788, 0.9749, 0.7558], ["O", "2i", 0.3741, 0.4088, 0.8393], ["O", "2i", 0.4129, 0.2083, 0.2437], ["O", "2i", 0.4163, 0.6289, 0.4334], ["O", "2i", 0.4199, 0.1403, 0.9691]]}}, "values": {"formation_energy_eV_per_atom": -2.078, "energy_above_hull_meV_per_atom": 0, "cohesive_energy_eV_per_atom": 4.91, "band_gap_eV": 1.31, "gap_is_direct": true, "least_direct_gap_eV": 1.31, "density_g_per_cm3": 5.16, "volume_Å3_per_atom": 16.39, "magnetic_order": "antiferromagnetic", "kind_of_order_is_decided_in_this_method": false, "net_moment_μB_per_formula_unit": 0.0, "formation_energy_with_spin_orbit_eV_per_atom": -2.086, "band_gap_with_spin_orbit_eV": 0.98, "dimensions_of_bonding": 3, "is_polar": false, "nearest_neighbours_Å": {"Se–O": 1.67, "Np–O": 1.76, "Sr–O": 2.45}, "neighbours": {"Sr": "8 O at 2.45 to 2.92 Å", "Np": "7 O (2 at 1.76 to 1.78 and 5 at 2.28 to 2.68 Å, the nearest two 178° apart)", "Se1 and Se2": "3 O at 1.67 to 1.79 Å [SeO₃ trigonal pyramid]", "O1": "1 Se at 1.79 Å, 1 Np at 2.28 Å and 2 Sr at 2.69 and 2.92 Å", "O2": "1 Np at 1.76 Å", "O3 and O7": "1 Se at 1.67 Å and 2 Sr at 2.45 to 2.53 Å", "O4": "1 Se at 1.70 Å, 1 Np at 2.47 Å and 1 Sr at 2.59 Å", "O5": "1 Se at 1.70 Å and 1 Np at 2.30 Å", "O6": "1 Np at 1.78 Å and 1 Sr at 2.69 Å", "O8": "1 Se at 1.72 Å and 2 Np at 2.34 and 2.68 Å"}, "shortest_distances_of_other_pairs_Å": {"Sr–Sr": 3.94}, "lowest_mixture_of_other_formulas": [{"formula": "Np3O4(SeO3)3", "space_group": "Pbca", "share_of_atoms": 0.528, "formation_energy_eV_per_atom": -2.203, "structure_is_from": "the Materials Project"}, {"formula": "SrSeO4", "space_group": "P2_1/c", "share_of_atoms": 0.333, "formation_energy_eV_per_atom": -1.856, "structure_is_from": "the Materials Project"}, {"formula": "SrSeO3", "space_group": "P2_1/m", "share_of_atoms": 0.139, "formation_energy_eV_per_atom": -2.052, "structure_is_from": "the Materials Project"}], "energy_above_that_mixture_meV_per_atom": -12}, "notes_on_the_results": {"notes": ["The lowest orders that were compared lie within 1 meV per magnetic atom of each other, so in this method the crystal would order only below about 10 K, if at all, unless other pairs of spins couple more strongly.", "Through its 8 O, Sr shares edges with 3 Sr, 1 Np and 2 Se, and corners with 2 Np and 3 Se. Through its 7 O, Np shares edges with 1 Sr, 1 Np and 1 Se, and corners with 2 Sr and 3 Se. Through its 3 O, Se1 shares an edge with 1 Np, and corners with 1 Sr and 2 Np. Through its 3 O, Se2 shares edges with 2 Sr, and corners with 2 Sr and 1 Np.", "The formation energy is relative to fcc Sr (ferromagnetic in r²SCAN, unlike the real metal; the moments lower that metal by about 8 meV per Sr atom), α-Np, trigonal Se and O₂ molecules.", "The relaxed crystal is itself among the listed phases, one built by analogy with a form of SrUSe₂O₈.", "The magnetic order is undecided, since the lowest states are too close to rank with confidence.", "The gap depends on the order: in r²SCAN and on the same k-points, another state, with a net moment of 1.0 μB per formula unit, has a gap that is 0.12 eV narrower.", "The band gap is direct, at the zone-boundary point k = (0.5, 0, −0.5). The valence bands are as high at the zone-boundary point k = (0, 0.5, −0.5), to within 0.01 eV. r²SCAN puts the filled 5f levels of neptunium too high and the empty ones too low, so the real gap may be much wider than r²SCAN's, as it was by 1.5 to 2 eV in our tests of three dioxides. Here k is in the reciprocal axes of the conventional cell."]}, "run_times": {"relaxation_and_ground_state": ["The learned potential PET-OMat, first guess at the structure, which DFT may not use (24 atoms): 16 s on 4 vCPUs (AMD EPYC).", "r²SCAN single point, 41 runs (spin-polarised): from 19 s (24 atoms, 18 k-points, light settings) to 4.0 min (48 atoms, 12 k-points, light settings) on 16 vCPUs, summing to 66 min.", "r²SCAN single point (24 atoms, 18 k-points, light settings): 34 s on 4 vCPUs (Intel Xeon).", "r²SCAN relaxation (24 atoms, 24 k-points, spin-polarised, 10 steps): 2.7 min on 16 vCPUs (Intel Xeon).", "r²SCAN single point with band energies, 3 runs (24 atoms, spin-polarised): from 58 s (18 k-points, bands at 14 k-points) to 5.3 min (120 k-points, bands at 68 k-points) on 16 vCPUs, summing to 9.0 min.", "r²SCAN+SOC single point with band energies, 2 runs (24 atoms, 18 k-points): 7.8 min (bands at 14 k-points) and 97 min (with a search for the band edges over many further k-points) on 16 vCPUs (Intel Xeon).", "Together these used 49 vCPU-hours."]}}